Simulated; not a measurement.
{"formula": "K4MgW3O12", "space_group": "P-1", "property": "elastic stiffness", "method": {"name": "r²SCAN, from the stresses under strains of about 1% with the atoms relaxed, at 0 K", "program": "dft", "known_error": "In our tests of r²SCAN on semiconductors and insulators without moments, the bulk modulus was typically 6% from the measured one (167 crystals), and the shear modulus 4%, mostly too high (57)."}, "notes": ["The constants are the independent ones, in Voigt's notation, with x along a and y in the plane of a and b.", "The first three moduli are a polycrystal's, as Hill's means of Reuss's and Voigt's bounds, and they give the sound speeds and the Debye temperature. The hydrostatic bulk modulus is a single crystal's, in the limit of zero pressure. The minimum conductivity is Cahill's estimate of what vibrations alone would carry in the same solid fully disordered, at high temperature, and isn't the crystal's.", "An elastically stable crystal can still have unstable vibrations.", "The values leave out spin–orbit coupling.", "The remaining notes are on the crystal's structure and ground state.", "In a wide-gap oxide of Ti, V, Nb, Ta, Mo or W, the gap in r²SCAN is typically 0 to 15% below the measured edge of absorption, by our tests."], "structure": {"cell": {"a": 7.791, "b": 9.92, "c": 9.964, "alpha": 93.2, "beta": 106.26, "gamma": 105.86}, "sites": [["K", "1a", 0, 0, 0], ["K", "1d", 0.5, 0, 0], ["K", "2i", 0.1422, 0.5635, 0.8843], ["K", "2i", 0.2451, 0.5269, 0.4717], ["K", "2i", 0.2817, 0.2401, 0.7774], ["Mg", "2i", 0.3395, 0.1222, 0.4512], ["W", "2i", 0.1162, 0.8516, 0.6088], ["W", "2i", 0.2616, 0.8151, 0.2554], ["W", "2i", 0.3809, 0.3585, 0.1906], ["O", "2i", 0.0543, 0.6973, 0.272], ["O", "2i", 0.1123, 0.1472, 0.4956], ["O", "2i", 0.1045, 0.6739, 0.6296], ["O", "2i", 0.1764, 0.9494, 0.7778], ["O", "2i", 0.2041, 0.4422, 0.1411], ["O", "2i", 0.2571, 0.9954, 0.268], ["O", "2i", 0.2672, 0.7825, 0.0814], ["O", "2i", 0.2965, 0.9237, 0.5294], ["O", "2i", 0.3404, 0.2171, 0.0563], ["O", "2i", 0.387, 0.3017, 0.3603], ["O", "2i", 0.4001, 0.5137, 0.7854], ["O", "2i", 0.4659, 0.7807, 0.3676]], "relaxed_in": "r²SCAN", "starting_structure": "a measured one from the Crystallography Open Database"}, "values": {"bulk_modulus_GPa": 27.3, "shear_modulus_GPa": 13.9, "young_modulus_GPa": 35.7, "poisson_ratio": 0.28, "elastically_stable": true, "elastic_constants_GPa": {"C11": 40.9, "C12": 16.0, "C13": 17.7, "C22": 54.4, "C23": 25.8, "C33": 53.9, "C44": 19.3, "C55": 12.8, "C66": 14.3, "C14": 6.1, "C15": -3.4, "C16": 4.2, "C24": 6.4, "C25": -0.3, "C26": 8.5, "C34": 0.3, "C35": 5.9, "C36": 3.1, "C45": 0.6, "C46": -1.7, "C56": 1.1}, "density_g_per_cm3": 4.36, "hydrostatic_bulk_modulus_GPa": 24.8, "bulk_modulus_bounds_GPa": [24.8, 29.8], "shear_modulus_bounds_GPa": [12.6, 15.3], "universal_anisotropy_index": 1.2, "bulk_over_shear_modulus": 1.96, "young_moduli_along_x_y_z_GPa": [29.4, 34.6, 33.2], "linear_compressibilities_along_x_y_z_per_TPa": [20.8, 13.9, 5.54], "longitudinal_sound_speed_km_per_s": 3.24, "transverse_sound_speed_km_per_s": 1.79, "mean_sound_speed_km_per_s": 1.99, "debye_temperature_K": 228, "minimum_lattice_thermal_conductivity_W_per_m_K": 0.56}, "ground_state": {"method": "r²SCAN", "program": "dft", "energy_above_hull_meV_per_atom": 4, "magnetic_order": "none"}, "run_times": {"this_property": ["r²SCAN relaxation in a fixed cell for the elastic constants, 13 runs (40 atoms, 36 k-points): from 20 s (1 step) to 1.8 min (6 steps) on 16 vCPUs, summing to 12 min."]}}